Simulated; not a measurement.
{"formula": "Cu3In2GaSe6", "space_group": "C2", "property": "surface energy and band edges", "of": {"face": "(0 2 3)", "terminations": ["6 Se, with Cu3In2Ga at 0.83 Å beneath it as cut", "Cu3In2Ga, with 6 Se at 0.83 Å beneath it as cut"]}, "method": {"name": "r²SCAN on a slab", "program": "dft"}, "notes": ["The slab's two sides differ, so its energy and stress are their means, and any pair of numbers is in the order of the terminations.", "The slab is bare and stoichiometric. A learned potential (PET-OMat) chose its cut.", "The remaining notes are on the crystal's structure and ground state.", "r²SCAN puts Cu's and Ag's filled d levels too high, so such a compound's gap is typically 0.6 to 1.1 eV too narrow, and can close."], "caution": "Some of these results are doubtful; see the notes after them.", "structure": {"cell": {"a": 8.107, "b": 11.491, "c": 12.828, "beta": 108.41}, "sites": [["Cu", "2a", 0, 0, 0], ["Cu", "2b", 0, 0.2508, 0.5], ["Cu", "4c", 0.1661, 0.502, 0.3288], ["Cu", "4c", 0.1717, 0.7517, 0.8412], ["In", "2a", 0, 0.501, 0], ["In", "2b", 0, 0.7516, 0.5], ["In", "4c", 0.1656, 1.0014, 0.3295], ["Ga", "4c", 0.1659, 0.2509, 0.8318], ["Se", "4c", 0.0745, 0.6287, 0.6802], ["Se", "4c", 0.0765, 0.8686, 0.1552], ["Se", "4c", 0.089, 0.3692, 0.1752], ["Se", "4c", 0.0968, 0.1321, 0.6652], ["Se", "4c", 0.2306, 0.3798, 0.4897], ["Se", "4c", 0.2326, 0.1303, -0.0034]], "relaxed_in": "r²SCAN", "starting_structure": "a calculated one from the Materials Project", "slab": {"atoms": 144, "thickness_A": 19.9, "surface_cell": {"a": 8.11, "b": 21.1, "gamma": 90.0}}}, "values": {"mean_surface_energy_J_per_m2": null, "ionisation_energy_eV": null, "electron_affinity_eV": null}, "ground_state": {"method": "r²SCAN", "program": "dft", "energy_above_hull_meV_per_atom": 4, "magnetic_order": "none"}, "notes_on_the_results": {"notes": ["Those differ slightly, which adds to the error of any difference between the runs, and can by itself fail a check.", "As cut, the slab seems to have an electric field inside, from a polar cut or from charge that passes between its sides, and it wasn't relaxed. Another termination of this face needn't have one. Such a field tilts a slab's levels, and makes its energy depend on its thickness. So its figures are unreliable, and none is given as a value.", "The cut breaks 3.5 Cu–Se (2.41 to 2.43 Å), 2.3 In–Se (2.61 to 2.62 Å) and 1.2 Ga–Se (2.44 to 2.45 Å) bonds per nm², for the two new faces together."], "on_the_method": {"known_error": "None applies, since it gives no value."}}, "run_times": {"this_property": ["The learned potential PET-OMat, first guess at the structure, which DFT may not use (24 atoms): 8 s on 4 vCPUs (AMD EPYC).", "The learned potential PET-OMat, screening and relaxations of candidate slabs, 6 runs: from 72 s (at most 128 atoms, 1 face) to 10 min (at most 128 atoms, 15 faces) on 16 vCPUs (AMD EPYC), summing to 23 min.", "r²SCAN single point, 30 runs: from 21 s (24 atoms, 16 k-points, cell with vacuum) to 18 min (144 atoms, 24 k-points, cell with vacuum) on 16 vCPUs (AMD EPYC), summing to 1.9 h.", "r²SCAN single point, 2 runs (24 atoms, 9 k-points, cell with vacuum): 43 to 45 s each on 4 vCPUs (AMD EPYC).", "r²SCAN relaxation in a fixed cell, 6 runs (cell with vacuum): from 40 s (24 atoms, 16 k-points, 4 steps) to 2.7 min (120 atoms, 4 k-points, 5 steps) on 16 vCPUs (AMD EPYC), summing to 8.9 min.", "r²SCAN single point with band energies, 4 runs: from 21 s (24 atoms, 45 k-points, bands at 1 k-point) to 9.5 min (120 atoms, 9 k-points, bands at 14 k-points, cell with vacuum) on 16 vCPUs (AMD EPYC), summing to 13 min.", "r²SCAN single point with band energies (24 atoms, 30 k-points, bands at 1 k-point): 58 s on 4 vCPUs (AMD EPYC).", "HSE06 single point (24 atoms, 30 k-points): 54 s on 32 vCPUs (AMD EPYC).", "HSE06 single point, 3 runs (cell with vacuum): from 83 s (24 atoms, 9 k-points) to 8.2 min (72 atoms, 4 k-points) on 16 vCPUs (AMD EPYC), summing to 11 min.", "HSE06 single point (24 atoms, 30 k-points): 11 min on 32 vCPUs (Intel Xeon).", "HSE06 single point with band energies (24 atoms, 30 k-points, bands at 5 k-points): 76 s on 32 vCPUs (AMD EPYC).", "Together these used 53 vCPU-hours.", "These runs were for 7 cuts of its faces together."]}}